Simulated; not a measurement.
{"subject": "Diffusion of one Na adatom on V(110)", "series": ["Adatoms on V(110), in which the adatom changes", "Na adatoms on metals' bcc (110) faces, in which the substrate's metal changes"], "substrate": "The cell has V₆₄ and one adatom, in 10.25 × 10.25 Å at 109°, and is 21.7 Å high. It was cut from the bcc crystal (a = 2.959 Å in PBEsol), with close-packed rows along x, and its lowest 32 atoms are held. The clean slab was relaxed in each semilocal method, also from one random shake, which found nothing lower by over 0.02 eV. No other reconstruction was tried, whatever the real face does.", "method": {"PBEsol": "Plane-wave PAW in the DFT code, with a cutoff of 420 eV (the middle of a smooth one), 3 × 3 k-points centred on Γ, Gaussian smearing of 0.15 eV extrapolated to zero, and a dipole correction. Sites and saddles were run without spin, unless a test of each found a lower magnetic state. Each site and saddle is converged to 0.03 eV/Å on DFT's own forces, and each saddle's DFT curvature along its path is negative or nearly zero, unless a doubt says otherwise. Forces had an SCF tolerance of 1e-6 eV an atom, which is looser than the default. Each energy had the default, and the program's search for lower electronic states. In a magnetic slab that search keeps the order of the slab's moments.", "r²SCAN+rVV10": "Converged in the same way at its own lattice constant (+0.6%), with a cutoff of 450 eV. PBEsol's points didn't give its barriers, so it had a search of its own, from those paths.", "RPBE": "Converged in the same way at its own lattice constant (+2.1%), with a cutoff of 420 eV. Its points began at PBEsol's, and it had no search of its own for other sites or paths.", "search": "The learned potential PET-OMat-S v1.0.0 and then PET-MAD-S v1.6.0, corrected to this case's 26 PBEsol points, proposed the structures. From 6 unlike places it found 2 sites and traced 2 paths between sites, and 6 exchanges with one surface atom, of which DFT followed the lowest if it came within about 0.6 eV of the hops. Every energy here is DFT's, but which sites a saddle joins, and the stability of each point in other directions, rest on that corrected potential. An exchange that DFT didn't follow can still end far below the adatom's lowest site.", "left_out": "The energies have no zero-point or thermal part, and no spin–orbit coupling. The cell is neutral, and the surface has no defects but those named."}, "known_errors": ["Against 87 measured barriers on flat faces, mostly of metals, r²SCAN+rVV10's median error is 26% (0.08 eV), more often too high than too low, which misses our mark of 20%. Between cases that share an adatom or a substrate and differ by over 0.1 eV, it has the right order in 169 of 186 pairs, with a mean error of 47% of the mean difference. The measurements have errors too, and those of different laboratories sometimes differ severalfold. On the 67 that all three have, the median errors are 25% in r²SCAN+rVV10, 26% in PBEsol and 19% in RPBE.", "Against 26 measured adsorption energies of metal atoms, nearly all on metals, r²SCAN+rVV10's median error is 26% (0.53 eV; always guessing the measured median gives 15%), and it binds too strongly in 21. That misses our mark of 10%.", "A harder search from other starts, begun on another potential, was made for 24 random cases of this sort. It changed none of 31 barriers by over 0.03 eV, and 2 more had a value in only one of the searches. Rearranged structures are only met by chance, and it met one over 0.1 eV below the usual search's lowest in 1 of those cases. In one its lowest site was 1.6 eV (20%) higher.", "In 15 random cases on flat metals, two more layers with a finer k-mesh and more vacuum changed barriers by a mean of 0.01 eV (2% of their mean size) and at most 0.03 eV, and adsorption energies by a mean of 0.04 eV (1% or less of their mean size) and at most 0.14 eV. In 1 case the larger cell gave no barrier. In one more the two cells' lowest sites were unlike structures, 2.8 eV apart.", "In 11 random cases on flat metals, a wider cell changed barriers by a mean of 0.01 eV (3% of their mean size) and at most 0.07 eV, and adsorption energies by a mean of 0.04 eV (1% of their mean size) and at most 0.11 eV. In one more the two cells' lowest sites were unlike structures, 1.1 eV apart."], "meanings": "An adsorption energy is from the clean slab and the free atom, and is negative where the atom binds. A barrier for hopping is the highest saddle on the lowest route that was found from the adatom's lowest site to a copy of it, less that site's energy. A structure counts as rearranged, and not as a site, if an atom of the slab has left its place, or if the adatom lies over 2 Å below where it would touch the slab from above (by covalent radii).", "doubts": ["Some of these results are doubtful; see the notes after them."], "energies_eV": {"barrier for hopping, in the easiest direction": {"PBEsol": 0.011, "r²SCAN+rVV10": 0.013, "RPBE": 0.011}, "adsorption energy": {"PBEsol": -2.262, "r²SCAN+rVV10": -2.378, "RPBE": -1.969}}, "agreement_between_methods": ["The barrier for hopping spans 0.002 eV among these 3 methods, or 17% of their mean size.", "The adsorption energy spans 0.409 eV among these 3 methods, or 19% of their mean size.", "They agree on the sign of each energy that more than one of them gives."], "rates_per_second": {"about": "At 25, 100, 250 and 400 °C, for crossing one copy of that saddle from the site that its barrier counts from, by transition-state theory with no tunnelling or recrossing. The prefactors haven't been checked against measurements, and an error of 0.1 eV in a barrier changes a rate 49-fold at 25 °C and 5.6-fold at 400 °C.", "hopping, in the easiest direction": {"prefactor": "6.2e12, 7.8e12, 1.1e13, 1.4e13 (assumed to be kT/h, so these rates may be tenfold off or more)", "note": "The barrier is under 3 kT from 25 °C in PBEsol, r²SCAN+rVV10 and RPBE. The motion is then no longer by separate hops, and the rate is only a scale.", "PBEsol": "4.0e12, 5.5e12, 8.5e12, 1.2e13", "r²SCAN+rVV10": "3.7e12, 5.2e12, 8.2e12, 1.1e13", "RPBE": "4.0e12, 5.5e12, 8.5e12, 1.2e13", "fastest_over_slowest": "1.1, 1.1, 1, 1"}}, "routes_in_PBEsol": {"barrier for hopping, in the easiest direction": "Routes of this height span the whole plane. On the corrected potential one of them has 3 moves, of 1.0, 0.4 and 1.2 Å, and advances by (0.8, -2.4) Å."}, "sites_and_saddles_in_PBEsol": {"lowest site": {"place": "a long bridge (the lattice's own site)", "nearest_neighbours_A": "2 V at 3.14, 1 V at 3.43, 1 V at 3.44", "height_over_the_clean_slab's_outermost_atom_A": 2.76, "most_displaced_atom_of_the_slab": "V, by 0.04 Å", "adatom's_Bader_charge_e": 0.76, "adatom's_Hirshfeld_moment_muB": 0.0, "change_in_the_work_function_eV": -1.29, "atoms_around_the_adatom_A": "Na 0.00 0.00 0.00; V 0.85 1.21 -2.77; V -0.86 -1.21 -2.77; V 1.68 -1.19 -2.75; V -1.69 1.19 -2.75; V 3.38 1.21 -2.74; V 0.01 3.60 -2.74; V -0.02 -3.60 -2.74; V -3.40 -1.21 -2.74"}, "saddle of the hop": {"energy_over_the_lowest_site_eV": 0.011, "place": "0.2 Å from a short bridge", "nearest_neighbours_A": "1 V at 3.05, 1 V at 3.10, 1 V at 3.51", "height_over_the_clean_slab's_outermost_atom_A": 2.76, "most_displaced_atom_of_the_slab": "V, by 0.04 Å", "adatom's_Bader_charge_e": 0.77, "adatom's_Hirshfeld_moment_muB": 0.0, "change_in_the_work_function_eV": -1.29, "adatom's_rough_share_of_the_motion_along_the_path": 0.99, "atoms_around_the_adatom_A": "Na 0.00 0.00 0.00; V -0.18 1.22 -2.79; V 0.67 -1.20 -2.78; V -1.87 -1.19 -2.73; V 2.36 1.21 -2.72; V -2.71 1.20 -2.73"}}, "in_the_other_searches": {"r²SCAN+rVV10": {"lowest site": {"place": "a long bridge (the lattice's own site)", "nearest_neighbours_A": "1 V at 3.16, 1 V at 3.21, 1 V at 3.39, 1 V at 3.55", "size_of_the_adatom's_moment_muB": 0.02}, "saddle of the easiest hop": {"place": "0.2 Å from a short bridge", "nearest_neighbours_A": "1 V at 3.09, 1 V at 3.16, 1 V at 3.56", "size_of_the_adatom's_moment_muB": 0.01}}}, "clean_surface": {"work_function_eV": {"PBEsol": 4.88, "r²SCAN+rVV10": 4.93, "RPBE": 4.61}, "top_layer's_d_band_centre_from_the_Fermi_level_eV": {"PBEsol": {"V": 0.76}}, "largest_Hirshfeld_moment_of_an_atom_muB": {"PBEsol": 0.0, "r²SCAN+rVV10": 1.69, "RPBE": 0.61}}, "free_atom": {"moment_muB": {"PBEsol": 1.0, "r²SCAN+rVV10": 1.0, "RPBE": 1.0}}, "notes_on_the_results": {"doubts": ["The search in r²SCAN+rVV10 ended with a site or path that DFT hadn't converged and that might change a barrier.", "The clean slab is magnetic in r²SCAN+rVV10 (up to 1.69 μB on an atom) and RPBE (up to 0.61 μB on an atom), but not in PBEsol. That magnetism may be an error of the functional, which its values then carry."]}, "run_times": ["r²SCAN+rVV10 relaxation of a bulk metal in the DFT code (1 atoms): 10 s on 8 vCPUs (AMD EPYC).", "r²SCAN+rVV10 relaxation of a clean slab (64 atoms): 3,314 s on 16 vCPUs (AMD EPYC).", "PBEsol relaxation of a bulk metal in the DFT code (1 atoms): 11 s on 8 vCPUs (AMD EPYC).", "PBEsol relaxation of a clean slab, 2 runs (64 atoms): 143 to 254 s each on 16 vCPUs (AMD EPYC).", "search for sites and paths on the learned potential PET-OMat-S v1.0.0 (65 atoms): 279 s on 8 vCPUs (AMD EPYC).", "PBEsol single points that steer the search in the DFT code, 3 runs (65 atoms): 10 to 15 s each on one H100.", "search for sites and paths on the learned potential PET-MAD-S v1.6.0, corrected to the DFT points so far, 14 runs (65 atoms): 99 to 691 s each on 8 vCPUs (AMD EPYC, Intel Xeon).", "PBEsol points that settle a minimum, and its search for lower states, in the DFT code, 4 runs (65 atoms): 36 to 47 s each on one H100.", "PBEsol points that settle a saddle, and its search for lower states, in the DFT code (65 atoms): 39 s on one H100.", "PBEsol single point of a clean slab, with the search for lower states, in the DFT code (64 atoms): 211 s on 16 vCPUs (AMD EPYC).", "PBEsol states of a free atom in the DFT code (1 atoms): 9 s on 8 vCPUs (AMD EPYC).", "PBEsol single points for the adatom's vibrations in the DFT code, 2 runs (65 atoms): 23 to 27 s each on one H100.", "r²SCAN+rVV10 single point of a clean slab, with the search for lower states, in the DFT code (64 atoms): 367 s on 16 vCPUs (AMD EPYC).", "r²SCAN+rVV10 states of a free atom in the DFT code (1 atoms): 26 s on 8 vCPUs (AMD EPYC).", "r²SCAN+rVV10 points that settle a minimum, and its search for lower states, in the DFT code, 14 runs (65 atoms): 32 to 84 s each on one H100.", "r²SCAN+rVV10 points that settle a saddle, and its search for lower states, in the DFT code, 27 runs (65 atoms): 39 to 87 s each on one H100.", "r²SCAN+rVV10 single points that steer the search in the DFT code, 28 runs (65 atoms): 12 to 26 s each on one H100.", "search for sites and paths on the learned potential PET-MAD-S v1.6.0, corrected to the DFT points so far, 3 runs (65 atoms): 227 to 387 s each on 16 vCPUs (AMD EPYC).", "RPBE relaxation of a bulk metal in the DFT code (1 atoms): 10 s on 8 vCPUs (AMD EPYC).", "RPBE relaxation of a clean slab, 2 runs (64 atoms): 353 to 383 s each on 16 vCPUs (AMD EPYC).", "RPBE single point of a clean slab, with the search for lower states, in the DFT code (64 atoms): 347 s on 16 vCPUs (AMD EPYC).", "RPBE states of a free atom in the DFT code (1 atoms): 10 s on 8 vCPUs (AMD EPYC).", "RPBE points that settle a minimum, and its search for lower states, in the DFT code, 2 runs (65 atoms): 31 to 58 s each on one H100.", "RPBE points that settle a saddle, and its search for lower states, in the DFT code (65 atoms): 40 s on one H100."]}